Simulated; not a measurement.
{"formula": "HfCuZnSn", "space_group": "Pmmm", "property": "electric field gradients and quadrupole couplings", "method": {"name": "r²SCAN", "program": "dft", "known_error": "In our tests on 74 crystals, 83 quadrupole couplings of various elements lay typically 10% from the measured ones, and within 25% four times in five, though small ones can be far off."}, "notes": ["The gradients are for atoms at rest. Vzz is the tensor's principal value of largest size. A coupling is the size of eQVzz/h, for the isotope's tabulated quadrupole moment Q (Stone, IAEA, INDC(NDS)-0833, 2021).", "Spin–orbit coupling is left out, which can move the gradients at and beside Hf and Sn. In our tests it moved some heavy elements' by next to nothing, and Bi's in Bi₂Se₃ by over half.", "The remaining notes are on the crystal's structure and ground state.", "r²SCAN puts grey tin, the reference for Sn, about 0.1 eV per atom too far below white tin, the metal (against the real difference in Mehl et al., arXiv:2010.07168). So a metal's formation energy can be about 0.1 eV too high for each Sn atom, as our fit to measured intermetallics also finds, with a wide scatter. That changes its energy above the hull only where elemental Sn is a competing phase."], "caution": "Some of these results are doubtful; see the notes after them.", "structure": {"cell": {"a": 4.081, "b": 4.079, "c": 4.128}, "sites": [["Hf", "1a", 0, 0, 0], ["Cu", "1g", 0, 0.5, 0.5], ["Zn", "1f", 0.5, 0.5, 0], ["Sn", "1d", 0.5, 0, 0.5]], "relaxed_in": "r²SCAN", "starting_structure": "a calculated one from the Alexandria database"}, "values": {"sites": {"Hf": {"Vzz_1e21_V_per_m2": -8.76, "asymmetry": 0.46, "isotope": "177Hf", "quadrupole_coupling_size_MHz": 714, "highest_NQR_line_MHz": 150}, "Cu": {"Vzz_1e21_V_per_m2": 2.55, "asymmetry": 0.38, "Vzz_axis": "along a", "isotope": "63Cu", "quadrupole_coupling_size_MHz": 13.6, "highest_NQR_line_MHz": 6.95}, "Zn": {"Vzz_1e21_V_per_m2": 4.78, "asymmetry": 0.62, "isotope": "67Zn", "quadrupole_coupling_size_MHz": 14.1, "highest_NQR_line_MHz": 3.97}, "Sn": {"Vzz_1e21_V_per_m2": 19.9, "asymmetry": 0.19}}}, "ground_state": {"method": "r²SCAN", "program": "dft", "energy_above_hull_meV_per_atom": 54, "magnetic_order": "none"}, "notes_on_the_results": {"notes": ["By Löwdin's projections, Cu's d orbitals hold 9.73 electrons, and dxy + dx²−y² − (dxz + dyz)/2 − dz² is −0.03, with z along the axis of Vzz. These counts move charge from anions to cations, so they compare only between sites with like neighbours, and to about 0.03 electron. A positive imbalance makes Vzz more positive, but uneven p orbitals, which aren't counted, often outweigh it.", "At Hf, Zn and Sn, a coarser mesh of k-points may change the gradient by up to a quarter, or by 0.04 × 10²¹ V/m² where it is small."]}, "run_times": {"this_property": ["r²SCAN single point with electric field gradients, 2 runs (4 atoms): 20 s (5,488 k-points) and 46 s (14,440 k-points) on 16 vCPUs (AMD EPYC).", "r²SCAN single point (4 atoms, 3,168 k-points): 60 s on 4 vCPUs (AMD EPYC).", "Together these used 22 vCPU-minutes."]}}